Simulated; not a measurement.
{"material": "amorphous Zn₀.₆Al₀.₄O₁.₂ on GaN", "family": "amorphous insulators on GaN and silicon carbide", "design": {"channel": "GaN", "host": "Zn", "guest": "Al", "share": 0.4, "nitrogen": 0}, "what": "one cell of amorphous Zn₀.₆Al₀.₄O₁.₂", "formula": "Al24Zn36O72", "method": "Quenched from the melt with the learned potential PET-MAD, which also gave the vibrations, and relaxed with its cell in r²SCAN (our DFT code). The gap with vibrations is from one snapshot, so its difference from the gap at rest is noisy. A gap is at Γ. It passes over one filled level for every 20 anions, and up to as many empty ones that are spread over fewer than ten atoms. The optical permittivity is from r²SCAN in VASP.", "check_against_measurements": {"summary": "Barriers for holes were compared with 18 photoemission values from three groups, mostly of simple oxides on GaN. A change of insulator within one group's values was 0.63 eV off, against 1.03 eV for predicting no change, but among the metal oxides alone it was hardly better than predicting no change. Barriers for electrons failed the same check (1.6 eV off, no better than no change), and oxynitrides, the interface's own dipole and the other properties are unchecked.", "properties": {"barrier for holes": {"bar": "missed, with an error in a change of 0.63 eV, where 0.5 was allowed and predicting no change gives 1.03", "least_change_taken_as_resolved": "0.65 eV"}}, "failed": {"barrier for electrons": "an error in a change of 1.63 eV, against a bar of 0.50 and 1.60 for predicting no change"}}, "known_limit": "Against 12 measured cases on GaN and SiC, ten of this method's conduction edges were within about 0.8 eV, as often high as low. MgO's was about 3 eV too low, and that of an oxide of Al and Ti 1.5 eV too high. So a change in the barrier for electrons between insulators was no better than predicting none.", "caveats": ["By our own rule, a cell is partly crystallised if its cations' strongest Bragg peak is over half a perfect crystal's. Glassy ones have 0.15 to 0.4 of it, and some lie between.", "The hybrid's gaps of these glasses can miss those of real films by about 2 eV either way. Silica's is 9.9 eV against a measured 8.9 (Afanas'ev and Stesmans, 2000), and MgO's barriers on GaN are 2.3 eV for holes and 0.1 for electrons, against a measured 1.2 and 2.8 (Supardan and colleagues, 2019)."], "quench_ps": 15.0, "partly_crystallised": false, "density_g_cm3": 4.066, "optical_permittivity_zz": 3.143, "gap_ev": {"r2scan": 2.449, "hse06": 3.673, "dielectric_dependent_pbe0": 5.087, "dielectric_dependent_pbe0_with_vibrations": 4.803}, "cations": {"Al": {"anions_around": 4.292, "median_bond_angstrom": 1.771}, "Zn": {"anions_around": 3.861, "median_bond_angstrom": 1.98}}, "largest_force_left_ev_angstrom": 0.049, "structure_from_learned_potential": {"lattice_angstrom": [[11.956, 0.0, 0.0], [0.0, 11.956, 0.0], [0.0, 0.0, 11.956]], "sites_fractional": [["Zn", 0.0524, 0.3637, 0.951], ["O", 0.0123, 0.9904, 0.8429], ["Zn", 0.4089, 0.4285, 0.7576], ["Zn", 0.461, 0.7716, 0.7523], ["O", 0.5108, 0.8523, 0.4433], ["O", 0.5541, 0.5044, 0.7403], ["Al", 0.0324, 0.2217, 0.6038], ["O", 0.1327, 0.7961, 0.3429], ["O", 0.2566, 0.9265, 0.8337], ["O", 0.9424, 0.8574, 0.2297], ["Zn", 0.8026, 0.3573, 0.5359], ["Zn", 0.2163, 0.6544, 0.3324], ["Al", 0.9863, 0.8121, 0.1002], ["O", 0.6106, 0.6283, 0.4493], ["O", 0.0323, 0.669, 0.097], ["O", 0.7625, 0.0246, 0.5716], ["Zn", 0.0858, 0.049, 0.1164], ["Al", 0.3809, 0.6671, 0.976], ["O", 0.377, 0.1394, 0.8151], ["O", 0.3032, 0.0295, 0.4385], ["Zn", 0.942, 0.5982, 0.8176], ["Zn", 0.9014, 0.5768, 0.4392], ["Zn", 0.2305, 0.2174, 0.7994], ["O", 0.7128, 0.3485, 0.8149], ["Zn", 0.6776, 0.5241, 0.848], ["Zn", 0.133, 0.8883, 0.9165], ["Al", 0.233, 0.2723, 0.1439], ["O", 0.064, 0.049, 0.2848], ["O", 0.0797, 0.222, 0.8785], ["O", 0.5816, 0.242, 0.0148], ["Zn", 0.4282, 0.9939, 0.5348], ["Zn", 0.8133, 0.9765, 0.0731], ["O", 0.3505, 0.6831, 0.8337], ["O", 0.4331, 0.0694, 0.019], ["Zn", 0.8596, 0.3744, 0.2778], ["O", 0.1731, 0.2218, 0.6498], ["O", 0.5259, 0.0789, 0.622], ["O", 0.6935, 0.0519, 0.0007], ["O", 0.9323, 0.4471, 0.8916], ["Zn", 0.0467, 0.7295, 0.6272], ["O", 0.5602, 0.4805, 0.2136], ["O", 0.9592, 0.1084, 0.6566], ["O", 0.9719, 0.7032, 0.4951], ["O", 0.9476, 0.8697, 0.657], ["O", 0.5105, 0.8865, 0.8499], ["Zn", 0.0804, 0.4538, 0.618], ["Al", 0.8443, 0.9032, 0.5506], ["Zn", 0.1581, 0.413, 0.3561], ["O", 0.6789, 0.4972, 0.0106], ["O", 0.7878, 0.6393, 0.8026], ["Zn", 0.4015, 0.4719, 0.1684], ["Al", 0.7095, 0.2195, 0.9131], ["Al", 0.8564, 0.1952, 0.1425], ["O", 0.9201, 0.6575, 0.2987], ["Al", 0.5694, 0.0979, 0.0653], ["Al", 0.2472, 0.8815, 0.6963], ["Zn", 0.3792, 0.7706, 0.5028], ["O", 0.8449, 0.171, 0.8416], ["O", 0.2222, 0.1307, 0.1073], ["Zn", 0.8749, 0.3337, 0.7839], ["O", 0.8729, 0.8445, 0.0137], ["Zn", 0.4152, 0.2408, 0.9706], ["O", 0.3777, 0.8691, 0.632], ["O", 0.1688, 0.3763, 0.0563], ["O", 0.8027, 0.2753, 0.0247], ["Al", 0.6484, 0.1132, 0.5445], ["Al", 0.0283, 0.9874, 0.693], ["O", 0.6253, 0.1348, 0.8142], ["O", 0.3691, 0.6076, 0.2653], ["O", 0.6901, 0.461, 0.5932], ["Al", 0.1367, 0.6684, 0.9932], ["Al", 0.4999, 0.1619, 0.7391], ["O", 0.1213, 0.5383, 0.2713], ["Al", 0.613, 0.7622, 0.5048], ["Al", 0.9736, 0.1237, 0.9014], ["O", 0.2629, 0.7183, 0.0502], ["O", 0.9094, 0.4694, 0.1578], ["O", 0.0574, 0.7392, 0.8873], ["O", 0.3197, 0.3449, 0.8738], ["O", 0.8874, 0.4249, 0.4241], ["O", 0.9596, 0.2466, 0.2362], ["Zn", 0.7263, 0.7581, 0.7143], ["Zn", 0.7975, 0.0764, 0.7193], ["O", 0.9448, 0.1028, 0.0465], ["Zn", 0.8313, 0.4408, 0.0232], ["O", 0.745, 0.7974, 0.5507], ["Al", 0.2153, 0.6232, 0.7705], ["Al", 0.5742, 0.5566, 0.5901], ["O", 0.9182, 0.9143, 0.4248], ["Zn", 0.501, 0.5561, 0.3581], ["Zn", 0.5013, 0.9708, 0.322], ["Zn", 0.3932, 0.988, 0.8817], ["O", 0.497, 0.3011, 0.6992], ["Al", 0.2708, 0.4437, 0.9704], ["O", 0.288, 0.5183, 0.6923], ["O", 0.1832, 0.2763, 0.282], ["Al", 0.995, 0.5753, 0.2056], ["Al", 0.632, 0.3583, 0.6861], ["O", 0.5648, 0.0543, 0.2008], ["Al", 0.9289, 0.986, 0.2964], ["Zn", 0.3742, 0.7519, 0.1803], ["Al", 0.3082, 0.526, 0.5468], ["O", 0.1579, 0.9767, 0.6292], ["O", 0.491, 0.7155, 0.0639], ["O", 0.1907, 0.7484, 0.6897], ["O", 0.1915, 0.4442, 0.5048], ["Zn", 0.6755, 0.1372, 0.2895], ["Zn", 0.2193, 0.9271, 0.3466], ["O", 0.7368, 0.2711, 0.2273], ["Zn", 0.8995, 0.8536, 0.8562], ["O", 0.8227, 0.0606, 0.2235], ["O", 0.5661, 0.7078, 0.641], ["O", 0.3588, 0.9046, 0.2415], ["O", 0.0646, 0.5792, 0.7135], ["O", 0.2826, 0.6557, 0.4819], ["Zn", 0.3361, 0.0222, 0.1371], ["O", 0.7656, 0.9075, 0.782], ["O", 0.3696, 0.3188, 0.1196], ["O", 0.0612, 0.1969, 0.4658], ["Al", 0.0658, 0.1936, 0.3191], ["O", 0.1024, 0.8977, 0.0704], ["O", 0.5966, 0.0843, 0.4133], ["Al", 0.9828, 0.7795, 0.3626], ["Zn", 0.2086, 0.1116, 0.5359], ["Zn", 0.6412, 0.9693, 0.8622], ["O", 0.7002, 0.2442, 0.5962], ["O", 0.4505, 0.5007, 0.5195], ["Zn", 0.5851, 0.5941, 0.0933], ["Zn", 0.6345, 0.3585, 0.1254], ["O", 0.9562, 0.3449, 0.6414], ["O", 0.1819, 0.5509, 0.9101], ["O", 0.3874, 0.5222, 0.0096]]}, "structure_after_r2scan": {"lattice_angstrom": [[11.721, 0.102, -0.148], [0.102, 11.806, 0.047], [-0.148, 0.047, 12.26]], "sites_fractional": [["Zn", 0.0492, 0.3508, 0.9571], ["O", 0.01, 0.9843, 0.8465], ["Zn", 0.4128, 0.4241, 0.7621], ["Zn", 0.4698, 0.7655, 0.7537], ["O", 0.504, 0.8565, 0.4482], ["O", 0.5548, 0.5043, 0.7344], ["Al", 0.0203, 0.2204, 0.6014], ["O", 0.1358, 0.7978, 0.345], ["O", 0.2629, 0.9089, 0.8461], ["O", 0.942, 0.857, 0.2318], ["Zn", 0.8031, 0.36, 0.5343], ["Zn", 0.2201, 0.655, 0.3351], ["Al", 0.9814, 0.8094, 0.1053], ["O", 0.6155, 0.6312, 0.4483], ["O", 0.033, 0.6664, 0.0962], ["O", 0.7644, 0.0251, 0.5722], ["Zn", 0.0899, 0.0488, 0.1219], ["Al", 0.3791, 0.6701, 0.9723], ["O", 0.366, 0.1227, 0.7837], ["O", 0.2969, 0.0318, 0.4468], ["Zn", 0.9501, 0.5911, 0.8105], ["Zn", 0.9022, 0.5734, 0.4342], ["Zn", 0.227, 0.2106, 0.798], ["O", 0.7119, 0.3481, 0.8126], ["Zn", 0.6796, 0.5268, 0.8422], ["Zn", 0.1349, 0.8904, 0.9256], ["Al", 0.2341, 0.2777, 0.1527], ["O", 0.0676, 0.0463, 0.2877], ["O", 0.0833, 0.2119, 0.884], ["O", 0.5817, 0.2498, 0.011], ["Zn", 0.4241, 0.9901, 0.5422], ["Zn", 0.8101, 0.9744, 0.0795], ["O", 0.3603, 0.6701, 0.8301], ["O", 0.4285, 0.0825, 0.007], ["Zn", 0.8565, 0.3765, 0.2733], ["O", 0.1631, 0.2408, 0.651], ["O", 0.5297, 0.0792, 0.6155], ["O", 0.6902, 0.0526, 0.0034], ["O", 0.9343, 0.4429, 0.8904], ["Zn", 0.0491, 0.7215, 0.6212], ["O", 0.5656, 0.4916, 0.209], ["O", 0.9563, 0.1074, 0.6621], ["O", 0.9736, 0.6999, 0.4896], ["O", 0.9534, 0.8685, 0.6486], ["O", 0.516, 0.879, 0.8534], ["Zn", 0.1056, 0.4289, 0.6326], ["Al", 0.8491, 0.9045, 0.5457], ["Zn", 0.1576, 0.4132, 0.3615], ["O", 0.677, 0.5039, 0.0034], ["O", 0.793, 0.6407, 0.8001], ["Zn", 0.4002, 0.4813, 0.1706], ["Al", 0.709, 0.2217, 0.91], ["Al", 0.8551, 0.1963, 0.1398], ["O", 0.9239, 0.6543, 0.2957], ["Al", 0.5667, 0.1049, 0.0619], ["Al", 0.2497, 0.8802, 0.7081], ["Zn", 0.3741, 0.7708, 0.5114], ["O", 0.8435, 0.1678, 0.8431], ["O", 0.2242, 0.1353, 0.1156], ["Zn", 0.8765, 0.3308, 0.7813], ["O", 0.8597, 0.837, 0.024], ["Zn", 0.4133, 0.2561, 0.9857], ["O", 0.3775, 0.8655, 0.6391], ["O", 0.1701, 0.3787, 0.0572], ["O", 0.8045, 0.2765, 0.0213], ["Al", 0.6493, 0.1153, 0.5391], ["Al", 0.0266, 0.9842, 0.701], ["O", 0.6223, 0.1319, 0.8152], ["O", 0.3709, 0.6182, 0.2641], ["O", 0.6961, 0.4642, 0.5972], ["Al", 0.128, 0.6683, 0.9871], ["Al", 0.4977, 0.1572, 0.7321], ["O", 0.1288, 0.5357, 0.2684], ["Al", 0.6129, 0.7651, 0.5051], ["Al", 0.9722, 0.117, 0.9061], ["O", 0.2568, 0.7249, 0.037], ["O", 0.9093, 0.4684, 0.1542], ["O", 0.0384, 0.7386, 0.8883], ["O", 0.3205, 0.3433, 0.8784], ["O", 0.8821, 0.421, 0.4176], ["O", 0.9589, 0.2443, 0.2358], ["Zn", 0.7372, 0.7613, 0.7082], ["Zn", 0.7947, 0.0706, 0.7217], ["O", 0.9449, 0.1013, 0.0486], ["Zn", 0.8328, 0.4444, 0.018], ["O", 0.7476, 0.7994, 0.551], ["Al", 0.2208, 0.6167, 0.7662], ["Al", 0.5769, 0.5582, 0.5863], ["O", 0.9164, 0.9143, 0.4201], ["Zn", 0.5077, 0.5621, 0.3536], ["Zn", 0.4959, 0.9779, 0.328], ["Zn", 0.3979, 0.9891, 0.8776], ["O", 0.496, 0.2992, 0.6968], ["Al", 0.2669, 0.4464, 0.9686], ["O", 0.2903, 0.5098, 0.6877], ["O", 0.1833, 0.2757, 0.2868], ["Al", 0.9983, 0.5727, 0.2033], ["Al", 0.6322, 0.3591, 0.6834], ["O", 0.5439, 0.0679, 0.1968], ["Al", 0.9276, 0.9862, 0.2957], ["Zn", 0.3675, 0.7612, 0.1725], ["Al", 0.3129, 0.5203, 0.545], ["O", 0.1631, 0.9871, 0.6488], ["O", 0.4863, 0.7237, 0.062], ["O", 0.1884, 0.7478, 0.6977], ["O", 0.1983, 0.4353, 0.5044], ["Zn", 0.667, 0.1456, 0.2835], ["Zn", 0.2151, 0.9363, 0.3438], ["O", 0.7333, 0.2737, 0.2177], ["Zn", 0.8968, 0.836, 0.8713], ["O", 0.8186, 0.0619, 0.2206], ["O", 0.5658, 0.7077, 0.635], ["O", 0.3562, 0.9124, 0.242], ["O", 0.0712, 0.5686, 0.7087], ["O", 0.2797, 0.6535, 0.4862], ["Zn", 0.3542, 0.0364, 0.1402], ["O", 0.7725, 0.9054, 0.7869], ["O", 0.3742, 0.3216, 0.1345], ["O", 0.0545, 0.1919, 0.4654], ["Al", 0.0664, 0.1926, 0.3245], ["O", 0.0947, 0.8971, 0.0719], ["O", 0.6006, 0.0863, 0.4069], ["Al", 0.9847, 0.7772, 0.3617], ["Zn", 0.2066, 0.1156, 0.5467], ["Zn", 0.6463, 0.9655, 0.8674], ["O", 0.6978, 0.2466, 0.5922], ["O", 0.4562, 0.4992, 0.5133], ["Zn", 0.5887, 0.6035, 0.0896], ["Zn", 0.6337, 0.3685, 0.1178], ["O", 0.9482, 0.3458, 0.6401], ["O", 0.1796, 0.5542, 0.9041], ["O", 0.3832, 0.524, 0.0143]]}, "run_times": ["r²SCAN and HSE06 on the channel's crystal in our DFT code (4 atoms): 11 s on 16 vCPUs (Intel Xeon).", "melt, quench and vibrations of the glass with PET-MAD, 6 runs (132 atoms): 1,769 to 4,527 s each on 4 vCPUs (AMD EPYC, Intel Xeon).", "r²SCAN relaxation of the glass in our DFT code, 6 runs (132 atoms): 262 to 813 s each on 16 vCPUs (Intel Xeon).", "levels of the glass in our DFT code, once with HSE06 and twice with dielectric-dependent PBE0, 6 runs (132 atoms): 365 to 1,210 s each on 16 vCPUs (AMD EPYC, Intel Xeon).", "melt and quench of the insulator on the channel with PET-MAD, 10 runs (320 atoms): 1,174 to 2,878 s each on 16 vCPUs (AMD EPYC, Intel Xeon).", "r²SCAN relaxation of the stack in our DFT code, 10 runs (410 atoms): 334 to 1,357 s each on 16 vCPUs (Intel Xeon)."]}